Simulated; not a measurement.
{"formula": "Ag2ZnSnTe4", "space_group": "I-4", "property": "relaxed structure and formation energy", "method": {"name": "r²SCAN+rVV10", "program": "dft", "known_error": "On compounds with a large volume per atom in our tests, it missed measured formation enthalpies by 0.06 eV per atom and volumes by 1.7% on average. Its competing phases and elements may have used one too. Put on one zero, their energies agreed within 0.13 meV per atom in nine of ten, but about one magnetic run in fifty ended in another state."}, "notes": ["A learned potential took the relaxation's first steps, and DFT finished it. No distortion of lower symmetry was looked for, except any that an order of spins or orbitals brings, so the crystal may be unstable against one.", "The values with spin–orbit coupling rest on a further run, with no atom moved. All the others leave it out.", "The hull is built from a list of measured and predicted phases of these elements, in the same method. Most of those were relaxed by a learned potential and then loosely by DFT, which in a few left the potential's cell as it was.", "In our tests the cohesive energies of 22 transition metals missed by 0.4 eV per atom on average, and a compound carries its elements' errors in proportion.", "A label such as Ag1 counts that element's sites, in the structure's order.", "The formation energy is relative to fcc Ag, hcp Zn, grey Sn and trigonal Te.", "Our list of phases has no other structure of this formula, so none was compared.", "Its two gaps alone don't show whether spin–orbit coupling has inverted the bands.", "r²SCAN+rVV10 puts Cu's and Ag's filled d levels too high, so such a compound's gap is typically 0.6 to 1.1 eV too narrow, and can close.", "With spin–orbit coupling a gap in r²SCAN+rVV10 is usually too narrow, unless the bands are inverted, so it needn't be nearer the real one than the gap without."], "caution": "Some of these results are doubtful; see the notes after them.", "values": {"formation_energy_eV_per_atom": -0.235, "energy_above_hull_meV_per_atom": 18, "cohesive_energy_eV_per_atom": 2.92, "band_gap_eV": 0.43, "gap_is_direct": true, "least_direct_gap_eV": 0.43, "density_g_per_cm3": 5.98, "volume_Å3_per_atom": 31.58, "magnetic_order": "none", "formation_energy_with_spin_orbit_eV_per_atom": -0.229, "band_gap_with_spin_orbit_eV": 0.25, "least_direct_gap_with_spin_orbit_eV": 0.25, "dimensions_of_bonding": 3, "is_polar": false, "nearest_neighbours_Å": {"Zn–Te": 2.63, "Ag–Te": 2.76, "Sn–Te": 2.78}, "neighbours": {"Ag1": "4 Te at 2.76 Å [AgTe₄ tetrahedron, angles 107 to 115°]", "Ag2": "4 Te at 2.78 Å [AgTe₄ tetrahedron]", "Zn": "4 Te at 2.63 Å [ZnTe₄ tetrahedron]", "Sn": "4 Te at 2.78 Å [SnTe₄ tetrahedron]", "Te": "1 Zn at 2.63 Å, 2 Ag at 2.76 and 2.78 Å and 1 Sn at 2.78 Å"}, "lowest_mixture_of_other_formulas": [{"formula": "AgSnTe2", "space_group": "R-3m", "share_of_atoms": 0.5, "formation_energy_eV_per_atom": -0.208, "structure_is_by_analogy": true}, {"formula": "ZnTe", "space_group": "F-43m", "share_of_atoms": 0.25, "formation_energy_eV_per_atom": -0.534, "structure_is_from": "the Materials Project"}, {"formula": "Ag2Te", "space_group": "P2_1/c", "share_of_atoms": 0.188, "formation_energy_eV_per_atom": -0.081, "structure_is_from": "the Materials Project"}, {"formula": "Te", "share_of_atoms": 0.062}], "energy_above_that_mixture_meV_per_atom": 18}, "structure": {"cell": {"a": 6.388, "c": 12.38}, "sites": [["Ag", "2a", 0, 0, 0], ["Ag", "2c", 0, 0.5, 0.25], ["Zn", "2b", 0, 0, 0.5], ["Sn", "2d", 0, 0.5, 0.75], ["Te", "8g", 0.241, 0.2419, 0.3806]], "relaxed_in": "r²SCAN+rVV10", "before_relaxation": {"source": "a calculated one, made by putting other elements into a structure from the Materials Project or the Crystallography Open Database and relaxing it with the learned potential PET-OMat", "space_group": "I-4", "cell": {"a": 6.451, "c": 12.757}, "sites": [["Ag", "2a", 0, 0, 0], ["Ag", "2c", 0, 0.5, 0.25], ["Zn", "2b", 0, 0, 0.5], ["Sn", "2d", 0, 0.5, 0.75], ["Te", "8g", 0.2414, 0.2439, 0.3804]]}}, "notes_on_the_results": {"notes": ["With a gap as narrow as this crystal's, r²SCAN+rVV10 can put the wrong valley lowest, as it does in Ge.", "Through its 4 Te, each Ag shares corners with 4 Ag (Ag–Te–Ag 107°), 4 Zn and 4 Sn. Through its 4 Te, Zn shares corners with 8 Ag and 4 Sn. Through its 4 Te, Sn shares corners with 8 Ag and 4 Zn.", "No moments survive from a start with parallel spins.", "The band gap is direct, at Γ."]}, "run_times": {"relaxation_and_ground_state": ["The learned potential PET-MAD, first guess at the structure, which DFT may not use (8 atoms): 12 s on 4 vCPUs (Intel Xeon).", "r²SCAN+rVV10 single point, 4 runs (8 atoms): from 9 s (4×4×4 k-mesh) to 40 s (6×6×6 k-mesh) on 4 vCPUs, summing to 98 s.", "r²SCAN+rVV10 relaxation (8 atoms, 75 k-points, 5 steps): 24 s on 4 vCPUs (Intel Xeon 6975P-C).", "r²SCAN+rVV10 single point with band energies, 2 runs (8 atoms, 5×5×5 k-mesh): 11 s (bands at 3 k-points) and 36 s (bands at 80 k-points) on 4 vCPUs.", "r²SCAN+rVV10+SOC single point with band energies, 2 runs (8 atoms, 4×4×4 k-mesh): 45 s (with a search for the band edges over many further k-points) and 2.9 min (bands at 9 k-points) on 4 vCPUs.", "Together these used 27 vCPU-minutes."]}}